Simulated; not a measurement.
{"formula": "NiCu4", "space_group": "R-3m", "property": "relaxed structure and formation energy", "method": {"name": "r²SCAN", "program": "dft", "known_error": "On magnetic metals in our tests, it missed measured formation enthalpies by 0.08 eV per atom and volumes by 2% on average. Its competing phases and elements may have used any of our builds. Put on one zero, their energies agreed within 0.13 meV per atom in nine of ten, but about one magnetic run in fifty ended in another state."}, "notes": ["A learned potential took the relaxation's first steps, and DFT finished it. No distortion of lower symmetry was looked for, except any that an order of spins or orbitals brings, so the crystal may be unstable against one.", "The hull is built from a list of measured and predicted phases of these elements, in the same method. Most of those were relaxed by a learned potential and then loosely by DFT, which in a few left the potential's cell as it was.", "In our tests the cohesive energies of 22 transition metals missed by 0.4 eV per atom on average, and a compound carries its elements' errors in proportion.", "The states at the Fermi level are averaged over about 0.1 eV.", "A label such as Cu1 counts that element's sites, in the structure's order.", "The formation energy is relative to ferromagnetic fcc Ni and fcc Cu."], "caution": "Some of these results are doubtful; see the notes after them.", "values": {"formation_energy_eV_per_atom": 0.014, "energy_above_hull_meV_per_atom": 14, "cohesive_energy_eV_per_atom": 4.03, "band_gap_eV": 0.0, "states_at_fermi_level_per_eV_per_atom": 0.4, "unenhanced_sommerfeld_coefficient_mJ_per_K2_per_mol_of_atoms": 0.94, "density_g_per_cm3": 9.28, "volume_Å3_per_atom": 11.2, "magnetic_order": "ferromagnetic", "kind_of_order_is_decided_in_this_method": false, "net_moment_μB_per_formula_unit": 0.36, "dimensions_of_bonding": 3, "is_polar": false, "nearest_neighbours_Å": {"Ni–Cu": 2.49, "Cu–Cu": 2.51}, "neighbours": {"Ni": "6 Cu at 2.49 Å and 6 Ni at 2.51 Å [cuboctahedron]", "Cu1": "12 Cu (6 at 2.51 and 6 at 2.53 Å) [cuboctahedron]", "Cu2": "3 Ni at 2.49 Å and 9 Cu (6 at 2.51 and 3 at 2.53 Å) [cuboctahedron]"}, "lowest_mixture_of_other_formulas": [{"formula": "Cu", "share_of_atoms": 0.8}, {"formula": "Ni", "share_of_atoms": 0.2}], "energy_above_that_mixture_meV_per_atom": 14}, "measured": ["Measured on Cu0.8Ni0.2 (alloy): band gap 0 eV (metallic, no gap)."], "structure": {"cell": {"a": 2.51, "c": 30.779}, "sites": [["Ni", "3a", 0, 0, 0], ["Cu", "6c", 0, 0, 0.2004], ["Cu", "6c", 0, 0, 0.3991]], "relaxed_in": "r²SCAN", "before_relaxation": {"source": "a calculated one from the Alexandria database", "space_group": "R-3m", "cell": {"a": 2.547, "c": 31.17}, "sites": [["Ni", "3a", 0, 0, 0], ["Cu", "6c", 0, 0, 0.2003], ["Cu", "6c", 0, 0, 0.3991]]}}, "notes_on_the_results": {"notes": ["Another structure of this formula, one built by analogy in space group P4_2/m, lies 2 meV per atom above the crystal, which counts as a tie, and has nearly the same volume.", "The magnetic order is undecided, since the lowest states are too close to rank with confidence. DFT often gives a metal weak moments that the real one lacks, so this one's may not be real."]}, "run_times": {"relaxation_and_ground_state": ["The learned potential PET-OMat, first guess at the structure, which DFT may not use (5 atoms): 9 s on 4 vCPUs (AMD EPYC).", "r²SCAN single point, 8 runs: from 6 s (5 atoms, 675 k-points, light settings) to 22 s (5 atoms, 1,600 k-points, spin-polarised) on 4 vCPUs (AMD EPYC), summing to 92 s.", "r²SCAN single point (10 atoms, 800 k-points, spin-polarised): 11 s on 16 vCPUs (AMD EPYC).", "r²SCAN relaxation, 4 runs (spin-polarised): from 9 s (5 atoms, 675 k-points, 6 steps) to 17 s (10 atoms, 800 k-points, 5 steps) on 16 vCPUs (AMD EPYC), summing to 48 s.", "r²SCAN single point, 3 runs (spin-polarised, light settings): from 39 s (10 atoms, 392 k-points) to 62 s (20 atoms, 200 k-points) on 16 vCPUs (AMD EPYC), summing to 2.3 min.", "r²SCAN single point with band energies (5 atoms, 1,600 k-points, bands at 438 k-points, spin-polarised): 15 s on 16 vCPUs (AMD EPYC).", "Together these used 64 vCPU-minutes."]}}